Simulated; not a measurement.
{"formula": "In2AlCrO6", "space_group": "R3", "property": "relaxed structure and formation energy", "method": {"name": "r²SCAN+U (U = 1 eV on Cr)", "program": "dft", "known_error": "On oxides and halides with a U in our tests, it missed measured formation enthalpies by 0.03 eV per atom and volumes by 1% on average. Its competing phases and elements may have used one too. Put on one zero, their energies agreed within 0.13 meV per atom in nine of ten, but about one magnetic run in fifty ended in another state."}, "notes": ["A learned potential took the relaxation's first steps, and DFT finished it. No distortion of lower symmetry was looked for, except any that an order of spins or orbitals brings, so the crystal may be unstable against one.", "The hull is built from a list of measured and predicted phases of these elements, in the same method. Most of those were relaxed by a learned potential and then loosely by DFT, which in a few left the potential's cell as it was.", "The energies of the metals with a U, and of O₂, F₂ and Cl₂, each have a shift that is fitted to measured formation enthalpies.", "A label such as In1 counts that element's sites, in the structure's order.", "Our list of phases has no other structure of this formula, so none was compared.", "In our tests on oxides, the gap in r²SCAN with a U missed measured ones by 0.5 eV on average, and was about as often too wide as too narrow.", "r²SCAN+U can choose the wrong magnetic order, or give one to a crystal that really has none."], "caution": "Some of these results are doubtful; see the notes after them.", "structure": {"cell": {"a": 5.201, "c": 13.564}, "sites": [["In", "3a", 0, 0, 0], ["In", "3a", 0, 0, 0.5], ["Al", "3a", 0, 0, 0.2175], ["Cr", "3a", 0, 0, 0.7161], ["O", "9b", 0.0572, 0.3388, 0.2875], ["O", "9b", 0.0652, 0.7106, 0.7908]], "relaxed_in": "r²SCAN+U (U = 1 eV on Cr)", "before_relaxation": {"source": "a calculated one from the Alexandria database", "space_group": "R3", "cell": {"a": 5.269, "c": 13.78}, "sites": [["In", "3a", 0, 0, 0], ["In", "3a", 0, 0, 0.4999], ["Al", "3a", 0, 0, 0.2168], ["Cr", "3a", 0, 0, 0.7155], ["O", "9b", 0.0561, 0.3381, 0.2866], ["O", "9b", 0.0652, 0.7092, 0.7903]]}}, "values": {"formation_energy_eV_per_atom": -2.36, "energy_above_hull_meV_per_atom": 53, "band_gap_eV": 2.29, "gap_is_direct": false, "least_direct_gap_eV": 2.88, "density_g_per_cm3": 6.34, "volume_Å3_per_atom": 10.59, "magnetic_order": "ferromagnetic", "kind_of_order_is_decided_in_this_method": false, "net_moment_μB_per_formula_unit": 3.0, "dimensions_of_bonding": 3, "is_polar": true, "nearest_neighbours_Å": {"Al–O": 1.89, "Cr–O": 1.98, "In–O": 2.1}, "neighbours": {"In1": "6 O (3 at 2.11 and 3 at 2.27 Å) [InO₆ octahedron, angles 71 to 112°]", "In2": "6 O (3 at 2.10 and 3 at 2.28 Å) [InO₆ octahedron, angles 74 to 113°]", "Al": "6 O (3 at 1.89 and 3 at 1.98 Å) [AlO₆ octahedron, angles 83 to 97°]", "Cr": "6 O (3 at 1.98 and 3 at 2.05 Å) [CrO₆ octahedron, angles 84 to 96°]", "O1": "1 Al at 1.89 Å, 1 Cr at 2.05 Å and 2 In at 2.11 and 2.28 Å", "O2": "1 Cr at 1.98 Å, 1 Al at 1.98 Å and 2 In at 2.10 and 2.27 Å"}, "shortest_distances_of_other_pairs_Å": {"In–Cr": 2.93, "In–Al": 2.95, "Al–Cr": 3.75, "In–In": 3.76}, "lowest_mixture_of_other_formulas": [{"formula": "In2O3", "space_group": "Ia-3", "share_of_atoms": 0.5, "formation_energy_eV_per_atom": -1.94, "structure_is_from": "the Materials Project"}, {"formula": "Al2O3", "space_group": "R-3c", "share_of_atoms": 0.25, "formation_energy_eV_per_atom": -3.397, "structure_is_from": "the Materials Project"}, {"formula": "Cr2O3", "space_group": "R-3c", "share_of_atoms": 0.25, "formation_energy_eV_per_atom": -2.375, "structure_is_from": "the Materials Project"}], "energy_above_that_mixture_meV_per_atom": 53}, "notes_on_the_results": {"notes": ["Another state ties with parallel spins, which are shown by convention.", "Through its 6 O, In1 shares a face with 1 Al, edges with 3 Cr, and corners with 6 In (In–O–In 118 to 119°) and 3 Al. Through its 6 O, In2 shares a face with 1 Cr, edges with 3 Al, and corners with 6 In (In–O–In 118 to 119°) and 3 Cr. Through its 6 O, Al shares a face with 1 In, edges with 3 In, and corners with 3 In and 6 Cr. Through its 6 O, Cr shares a face with 1 In, edges with 3 In, and corners with 3 In and 6 Al.", "The formation energy is relative to tetragonal In, fcc Al, Cr's fitted energy and O₂'s fitted energy.", "The magnetic order is undecided, since the lowest states are too close to rank with confidence.", "The gap depends on the order: in r²SCAN+U and on the same k-points, another state, with opposed spins and no net moment, has a gap that is 0.16 eV wider.", "Occupations of the d shells' natural orbitals, out of 1 for each spin, with U = 1 eV on Cr: Cr, majority 0.99 × 3, 0.30 × 2 and minority 0.23 × 2, 0.09, 0.08 × 2.", "The band gap is indirect, from the zone-boundary point k = (0, 0.5, 1) to Γ. Both edges of the gap belong to the majority spin. The least direct gap within one spin lies at Γ. Here k is in the reciprocal axes of the conventional cell."]}, "run_times": {"relaxation_and_ground_state": ["The learned potential PET-OMat, first guess at the structure, which DFT may not use (10 atoms): 13 s on 4 vCPUs (AMD EPYC).", "r²SCAN+U single point, 7 runs: from 6 s (10 atoms, 98 k-points, light settings) to 20 s (10 atoms, 7×7×7 k-mesh, spin-polarised) on 4 vCPUs (AMD EPYC), summing to 81 s.", "r²SCAN+U single point, 4 runs (spin-polarised): from 10 s (20 atoms, 64 k-points, light settings) to 42 s (20 atoms, 256 k-points) on 16 vCPUs, summing to 74 s.", "r²SCAN+U relaxation (10 atoms, 98 k-points, spin-polarised, 5 steps): 11 s on 16 vCPUs (AMD EPYC).", "r²SCAN+U single point with band energies, 2 runs (10 atoms, 8×8×8 k-mesh, spin-polarised): 11 s (bands at 10 k-points) and 16 s (bands at 90 k-points) on 16 vCPUs (AMD EPYC).", "Together these used 36 vCPU-minutes."]}}